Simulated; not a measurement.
{"formula": "CeAuBr6", "space_group": "C2/m", "property": "altermagnetism and spin splitting", "method": {"name": "r²SCAN+rVV10", "program": "dft", "known_error": "Its classing of a given order agreed with a second analysis for all 137 antiferromagnets in our tests, so it is as sure as the calculated order and structure."}, "notes": ["These values belong to the calculated collinear order, which may well not be the real one, and another order would have others.", "The values leave out spin–orbit coupling.", "The remaining notes are on the crystal's structure and ground state.", "r²SCAN leaves the 4f electron of trivalent Ce at the Fermi level, which can make an insulator a metal. A partly filled 4f shell has several states in r²SCAN, and a calculation can end in one that is up to 0.1 eV per atom above the lowest.", "Without a U, the gap in r²SCAN+rVV10 of a compound with moments on an open d shell can be several times too narrow.", "r²SCAN+rVV10 can choose the wrong magnetic order, or give one to a crystal that really has none."], "caution": "The crystal's structure or ground state is in some doubt; see the notes after the results.", "structure": {"cell": {"a": 6.876, "b": 11.236, "c": 6.899, "beta": 99.72}, "sites": [["Ce", "2a", 0, 0, 0], ["Au", "2c", 0, 0, 0.5], ["Br", "4i", 0.3567, 0, 0.2379], ["Br", "8j", 0.1414, 0.1657, 0.7417]], "relaxed_in": "r²SCAN+rVV10", "starting_structure": "a calculated one from the Alexandria database"}, "values": {"is_altermagnet": false, "largest_spin_moment_within_a_sphere_μB": 0.3}, "ground_state": {"method": "r²SCAN+rVV10", "program": "dft", "energy_above_hull_meV_per_atom": 90, "magnetic_order": "antiferromagnetic"}, "notes_on_the_results": {"notes": ["In the calculated order, Au spins are opposed in all of the Au–Au pairs at 6.59 Å and in none at 6.88 Å. In the calculated order, Ce spins are opposed in all of the Ce–Ce pairs at 6.59 Å and in none at 6.88 Å. The real crystal's pattern can be another.", "It isn't an altermagnet, since a translation takes one spin's atoms to the other's, which makes the two spins' bands the same at every k-point. None of the orders that were searched is one.", "The remaining notes are on the crystal's structure and ground state.", "Its Ce comes out tetravalent, with no moment, which is doubtful in a compound without N, O, F or Cl: in our tests Ce was trivalent in all 30 such compounds that had a gap and a measured structure, though most of their formulas ask for that. So the real crystal, if it exists, may have moments on Ce, and then a narrower gap or none, whatever the method's usual error."]}}